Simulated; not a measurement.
{"formula": "Sr6ZnRu2O12", "space_group": "C2/m", "property": "effective masses", "method": {"name": "r²SCAN without spin–orbit coupling or phonons, as the bare bands' conductivity masses, averaged over each edge's carriers at 300 K", "program": "The DFT code and BoltzTraP2 26.3.1", "known_error": "We have no test on magnets or on bands as narrow as its electrons' and holes', whose masses depend strongly on the functional, and whose real carriers often hop as small polarons."}, "notes": ["A carrier's mass is the harmonic mean over directions.", "The distance to the next band is the least at one k-point, among the states within 0.1 eV of the edge.", "The moments are held in their order, which a real crystal may have lost at 300 K. Another order, even of nearly the same energy, can halve or double a heavy mass.", "Values are capped at 50 mₑ. A heavier mass is only rough, and the interpolation's noise can make it far too light.", "The calculated cell is nearly 3 copies of a smaller one. That folds the bands, so the next band can be the same one, brought from another wavevector.", "The remaining notes are on the crystal's structure and ground state.", "r²SCAN can choose the wrong magnetic order, or give one to a crystal that really has none."], "caution": "Some of these results are doubtful; see the notes after them.", "values": {"electron_mass_mₑ": 13, "electron_masses_by_direction_mₑ": {"along b": 6.1, "at 7° from c": 18, "at 7° from the normal to the bc plane": "over 50"}, "electron_density_of_states_mass_mₑ": 20, "effective_density_of_conduction_states_at_300_K_per_cm3": 2.2e+21, "distance_to_the_next_conduction_band_of_its_spin_eV": 0.01, "hole_mass_mₑ": 3.5, "hole_masses_by_direction_mₑ": {"along b": 2.5, "at 15° from [10−1]": 3.2, "at 32° from [101]": 6.6}, "hole_density_of_states_mass_mₑ": 3.9, "effective_density_of_valence_states_at_300_K_per_cm3": 1.9e+20, "distance_to_the_next_valence_band_of_its_spin_eV": 0.0}, "structure": {"cell": {"a": 16.658, "b": 5.558, "c": 6.867, "beta": 113.82}, "sites": [["Sr", "4i", 0.1126, 0, 0.7093], ["Sr", "4i", 0.2079, 0, 0.2901], ["Sr", "4i", 0.4516, 0, 0.7136], ["Zn", "2a", 0, 0, 0], ["Ru", "4i", 0.3331, 0, 0.0012], ["O", "4e", 0.25, 0.25, 0], ["O", "4i", 0.0559, 0, 0.3294], ["O", "4i", 0.2799, 0, 0.6825], ["O", "4i", 0.385, 0, 0.3173], ["O", "8j", 0.0872, 0.2609, 0]], "relaxed_in": "r²SCAN", "starting_structure": "a calculated one from the Materials Project"}, "ground_state": {"method": "r²SCAN", "program": "dft", "energy_above_hull_meV_per_atom": 0, "magnetic_order": "antiferromagnetic"}, "notes_on_the_results": {"notes": ["Electrons: 6.13 mₑ along b, 18.1 at 7° from c and 51 at 7° from the normal to the bc plane, with a harmonic mean of 12.6. Their density-of-states mass, with all bands and valleys, is 19.7 mₑ. At the edge's own wavevector, the next band of its spin lies 0.10 eV higher. Among the states within 0.1 eV of the edge, that vertical distance falls to about 0.01 eV.", "The gap of these bands, 1.48 eV, is well under HSE06's, 2.52, so their edges may be other states than the real ones, or have other shapes.", "The remaining notes are on the crystal's structure and ground state.", "Without a U, the gap in r²SCAN of a compound with moments on an open d shell can be several times too narrow.", "The ground state leaves out spin–orbit coupling, which is strong on Ru, and can change or remove the moments, and with them the order and any gap."]}, "run_times": {"this_property": ["r²SCAN single point with band energies, 5 runs (21 atoms, 196 k-points, spin-polarised): from 57 s (bands at 58 k-points) to 2.6 min (bands at 296 k-points) on 16 vCPUs (AMD EPYC), summing to 10 min.", "BoltzTraP2, band interpolation and Boltzmann transport (21 atoms, 16 bands, 586 irreducible k-points): 10 s on 4 vCPUs (AMD EPYC).", "Together these used 2.7 vCPU-hours."]}}